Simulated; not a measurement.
{"formula": "Cu2InGaTe4", "space_group": "I-42m", "property": "second-order optical susceptibility", "method": {"name": "r²SCAN perturbation theory to third order, for the electrons at low frequency with the ions held, on the structure from r²SCAN+rVV10", "program": "The DFT code, with our own scripts for the figures over directions", "known_error": "The error of these figures isn't known, since our tests against measurement counted no such run."}, "notes": ["The response has local fields but no excitons, and keeps r²SCAN's own gap, which is about 0.3 eV on its k-mesh, though a mesh can miss the band edges.", "Copper's filled 3d levels lie too high in r²SCAN, which often makes the gap far too narrow, so the electrons' response may be several times too large.", "A direction in square brackets is a lattice vector's.", "If spin–orbit coupling, which this response leaves out, makes the real gap narrower than r²SCAN's is without it, the electrons' response is probably larger, and if it closes or inverts the gap these values don't hold.", "The remaining notes are on the crystal's structure and ground state.", "The ground state's two gaps alone don't show whether spin–orbit coupling has inverted the bands.", "r²SCAN+rVV10 puts Cu's and Ag's filled d levels too high, so such a compound's gap is typically 0.6 to 1.1 eV too narrow, and can close.", "With spin–orbit coupling a gap in r²SCAN+rVV10 is usually too narrow, unless the bands are inverted, so it needn't be nearer the real one than the gap without."], "caution": "Some of these results are doubtful; see the notes after them.", "structure": {"cell": {"a": 6.108, "c": 12.145}, "sites": [["Cu", "4d", 0, 0.5, 0.25], ["In", "2a", 0, 0, 0], ["Ga", "2b", 0, 0, 0.5], ["Te", "8i", 0.2376, 0.2376, 0.3631]], "relaxed_in": "r²SCAN+rVV10", "starting_structure": "a calculated one from the Alexandria database"}, "values": {"powder_d_pm_per_V": null, "largest_d_with_pump_and_harmonic_polarised_alike_pm_per_V": null}, "ground_state": {"method": "r²SCAN+rVV10", "program": "dft", "energy_above_hull_meV_per_atom": 4, "magnetic_order": "none"}, "notes_on_the_results": {"notes": ["This run failed a check, so its figures are only in these notes, as calculated, and aren't given as values. In r²SCAN+rVV10 the gap is only 0.29 eV, under our limit of 0.3 eV, below which a response of third order may be far off. In r²SCAN+rVV10 the least direct gap is only 0.33 eV, under our limit of 0.7 eV, below which a response of third order depends strongly on the gap, and may not be converged.", "d = χ⁽²⁾/2 in pm/V, with x, y and z along a, b and c: d₁₄ = −408, and symmetry gives the rest.", "Kurtz and Perry's root mean square over orientations, as for a powder, is 345 pm/V. With the pump and its harmonic polarised alike, d reaches 471 pm/V, along [221].", "The electrons' refractive index at low frequency is 3.442 for light polarised across c and 3.545 along it. Miller's ratio, the powder's d over the cube of the mean susceptibility of 11.1, is 0.253 pm/V. The run bounds its own numerical error at 0.53 pm/V in an entry of d."]}, "run_times": {"this_property": ["r²SCAN DFPT Raman tensors and χ⁽²⁾ with their ground state (8 atoms, 4×4×4 k-mesh, 11×11×11 k-mesh for the density and further k-points of its own for the field's response): 15 min on 16 vCPUs (AMD EPYC)."]}}